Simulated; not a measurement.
{"property": "binding of a point defect to a dislocation", "host": "CdTe", "host_structure": "zinc-blende", "dislocation": "perfect screw dislocation", "burgers_vector": "1/2⟨110⟩, 4.64 Å long", "line": "⟨110⟩", "form": "shuffle set, in the middle of a six-membered ring (rings as seen along the line)", "defect": "Hg in place of Cd", "series": ["Substitutes for Cd, and its vacancy, at the perfect screw dislocation (shuffle set) in CdTe, by defect", "Hg in place of Cd at the dislocations of CdTe, by dislocation"], "definition": "The defect's energy in the perfect crystal less that at its best place found at the core, each over the same cell without it, so that a positive value means attraction. The defect is defined by the atoms added and removed, and may take any shape. The main value has the Fermi level at the middle of each method's own gap, and on each side the charge that HSE06 makes stable there, among those found. The cores' own bands keep their filling.", "cell": "A periodic cell of 576 atoms, 18.5 Å long along the line, has two straight dislocations of opposite sign. Each lies 23 Å from the nearest other, and the cell was strained to cancel its mean stress, except along the line. They were begun undissociated, and the cell is too small for widely split partials. One dislocation takes the defect.", "method": "Plane-wave PAW DFT in our DFT code, at 0 K, with no vibrations or spin–orbit coupling. Every run has a cutoff of 330 eV (the middle of its fade, and below the program's default for many elements), with our DFT code's larger frozen core for Cd and Te, and Gaussian smearing of 0.01 eV. r²SCAN relaxed the structures, at its own lattice. The values in HSE06 and a dielectric-dependent r²SCAN hybrid (13.3% exact exchange, which is 1/ε∞ in r²SCAN) are single points on those. Each supercell's energy follows our DFT code's search for lower electronic states, magnetic ones included. The reference is a perfect supercell of 576 atoms with the same length along the line. Forces are under 0.02 eV/Å, at the k-point (¼, ¼, ¼). Charged cells have Kumagai and Oba's correction, with r²SCAN's static permittivity (a mean of 10.7), and the two cells are aligned by the potential at the atoms farthest from the cores. A charge counts only where our own test finds its carriers bound to the defect, and not spread through the cell or along a core. A carrier that only a hybrid's own relaxation would trap is missed.", "search": "At the core the learned potential PET-MAD made 57 relaxations, from unlike sites and from random leaps. At each charge of the main search another learned potential relaxed 37 starts. DFT relaxed 13 structures: the lowest of those and some sites picked for their strain or bonding, and at other charges its own lowest and some with a bond opened. The perfect crystal was searched likewise, with 4 in DFT.", "known_errors": "This kind of calculation missed its small check against measurements. In Si, r²SCAN binds neutral O 44% and neutral B 90% more strongly than measured, and neutral Au 53% more weakly, though measurements average over sites. A weaker check of sites, mostly against images of nitride alloys, passed with 9 of 10: in eight cases in GaN, AlN and diamond (four from one experiment) r²SCAN puts the solute on the observed side of the core, as its size alone would, and in GaN it picks the dislocation that gathers more Al, but not the one that gathers more Mg. Binding energies in other hosts, and the charge levels, are unchecked. In 15 repeats, a cell with 1.8 times the atoms changed r²SCAN's binding by 0.025 eV (3%) on average, and by up to 0.08 eV (20%) for a charged dopant in GaAs. In 5, a longer line changed it by 0.016 eV (1%) on average. In 29 random cases, two searches from different seeds, one twice as wide and neither with exchanges of atoms, gave main values within 0.05 eV in 25. For a vacancy and an interstitial in SiC they differed by 0.6 and 0.7 eV (19 and 66%). In 6 cases the energy at some charge differed by over 0.1 eV, so the other charges and the levels are less sure. On 67 bindings in 14 semiconductors, r²SCAN in VASP differed by 0.024 eV (2%) on average, and at most by 0.18 eV (43%), for Cu in InP. That leaves out five in which VASP ended in another spin state, and those in which it gave no value. In 58 tests of r²SCAN, PBEsol and RPBE on small cells, these settings gave forces within 0.5% of those at 600 eV with the default cores.", "charge": {"at_the_core": 0, "in_the_perfect_crystal": 0}, "binding_energy_eV": {"r²SCAN": 0.1, "HSE06": 0.1, "dielectric-dependent r²SCAN hybrid": 0.12}, "agreement": "All find attraction. They span 0.02 eV, or 19% of their mean size.", "by_charge": {"+2": {"r²SCAN at the core": "leaves holes in a band", "r²SCAN in the perfect crystal": "leaves holes in a band"}, "0": {"r²SCAN at the core": "3 Te at 2.73–2.79 Å, 0.0 μB", "r²SCAN in the perfect crystal": "4 Te at 2.85 Å, 0.0 μB", "binding_eV": {"r²SCAN": 0.1, "HSE06": 0.1}}, "−2": {"r²SCAN at the core": "leaves electrons in a band", "r²SCAN in the perfect crystal": "leaves electrons in a band"}}, "charge_levels": {"about": "Transitions between the charges that count, in eV above the perfect crystal's valence edge, so with no shallow, hydrogen-like ones. HSE06 has only the charges that r²SCAN makes stable, or nearly so, in or near its gap, at the core or in the crystal. The core's are given only within the window in which the clean core stays neutral, as judged by the clean array's bands and by opening a bond to trap two carriers. Here it's narrowed by a deeper trap, which separate runs found by relaxing a guest's charged form without the guest.", "r²SCAN": {"crystal's_gap": 1.17, "in_the_perfect_crystal": "none found", "window": [0.12, 1.07], "at_the_core": "none found", "binding_eV_with_the_Fermi_level_at_the_window's_ends": [0.1, 0.1]}, "HSE06": {"crystal's_gap": 1.52, "in_the_perfect_crystal": "none found", "window": [0.25, 1.41], "at_the_core": "none found", "binding_eV_with_the_Fermi_level_at_the_window's_ends": [0.1, 0.1]}}, "by_place": {"about": "r²SCAN's binding at each unlike place that it relaxed, with the charge 0 there and in the perfect crystal.", "columns": ["x from the core's middle (Å)", "y", "the clean site's volume (% over the crystal's)", "nearest atoms", "binding (eV)"], "rows": [[-0.6, 3.2, -0.3, "3 Te at 2.73–2.79 Å", 0.1], [-3.2, -0.6, -0.9, "3 Te at 2.73–2.79 Å", 0.1], [1.4, -1.0, -0.9, "4 Te at 2.88–2.98 Å", 0.02], [2.8, -4.7, -0.2, "4 Te at 2.84–2.88 Å", 0.01], [-4.2, 2.9, -2.5, "4 Te at 2.84–2.89 Å", 0.01], [-5.2, -4.7, 0.6, "4 Te at 2.83–2.88 Å", 0.0], [12.2, -8.5, -0.1, "4 Te at 2.84–2.86 Å", 0.0, "between the dislocations"]]}, "structures_in_r²SCAN": {"about": "Of the main states. Atoms are given in Å from the guest, with z along the line, and at the core y normal to {111}. The crystal's nearest neighbours are 2.84 Å apart. A Löwdin charge depends on its basis, and suits only a comparison of the two places.", "clean_core": {"period_ang": 4.64, "in_9.27_ang_of_line": {"rings_of_3_4_5_or_7_atoms": {}, "atoms_without_their_four_usual_neighbours": {}}, "shortest_and_longest_bonds_ang": {"Cd–Te": [2.8, 3.01]}, "least_and_greatest_bond_angle_deg": [89, 134]}, "at_the_core": {"ang_from_the_core's_middle": 3.3, "clean_site's_Voronoi_volume_percent_over_the_crystal's": -0.3, "clean_site's_neighbours": {"Te": 4}, "electron's_potential_energy_at_the_clean_site_over_the_far_atoms'_eV": -0.07, "nearest_atoms": "3 Te at 2.73–2.79 Å", "ang_off_its_site": 0.99, "host_atoms_that_moved_over_0.3_bonds": 0, "Lowdin_charge_e": 0.94, "moment_added_to_the_cell_muB": 0.0, "atoms": ["Hg 0.00 0.00 0.00", "Te 0.36 2.63 -0.63", "Te 1.76 -1.54 1.44", "Te -2.44 -1.33 0.17", "Cd 0.36 -0.43 3.91", "Cd -1.01 3.50 1.76", "Te 1.85 -1.61 -3.33", "Cd -3.63 -0.30 -2.27", "Cd -3.72 -0.31 2.49", "Cd 4.40 -0.49 1.05", "Cd 1.90 -4.14 -0.02", "Cd -1.00 3.37 -3.02", "Te 0.38 2.41 3.96", "Cd 3.14 3.34 -0.95", "Cd -2.06 -4.09 1.12", "Te -3.65 2.52 2.19", "Te -3.65 2.52 -2.47"]}, "in_the_perfect_crystal": {"nearest_atoms": "4 Te at 2.85 Å", "ang_off_its_site": 0.0, "host_atoms_that_moved_over_0.3_bonds": 0, "Lowdin_charge_e": 1.0, "moment_added_to_the_cell_muB": 0.0, "relaxation_volume_from_the_cell's_pressure_ang3": 0.5, "atoms": ["Hg 0.00 0.00 0.00", "Te 1.34 -0.95 2.33", "Te 1.34 -0.95 -2.33", "Te 0.00 2.85 0.00", "Te -2.69 -0.95 0.00", "Cd 1.33 -3.79 -2.32", "Cd 4.01 0.00 -2.32", "Cd 1.34 -3.79 2.32", "Cd 4.02 0.00 2.32", "Cd -2.68 -3.78 0.00", "Cd 2.67 3.79 0.00", "Cd -0.01 0.00 4.64", "Cd -0.01 0.00 -4.64", "Cd -1.34 3.79 2.32", "Cd -4.02 0.00 2.32", "Cd -1.34 3.79 -2.32", "Cd -4.02 0.00 -2.32"]}}, "run_times": ["r²SCAN relaxation of the host alone in the dipole's cell, with a search for lower electronic states, in our DFT code (576 atoms): 68 s on one H100.", "a search of a defect's sites and shapes, with the learned potential PET-MAD, 2 runs (576 atoms): 194 to 201 s each on 16 vCPUs (AMD EPYC, AMD EPYC 9755).", "r²SCAN relaxation of the defect in the dipole's cell, with a search for lower electronic states, in our DFT code, 13 runs (576 atoms): 70 to 111 s each on one H100.", "relaxations with a learned potential, and not DFT, 6 runs (576 atoms): 4 to 9 s each on one shared H100.", "r²SCAN relaxation of the host after the guest has left, in the dipole's cell, with a search for lower electronic states, in our DFT code (576 atoms): 73 s on one H100.", "HSE06 single point of the defect in the dipole's cell, with a search for lower electronic states, in our DFT code, 2 runs (576 atoms): 165 to 178 s each on one H100.", "HSE06 single point of the host alone in the dipole's cell, with a search for lower electronic states, in our DFT code (576 atoms): 155 s on one H100.", "r²SCAN relaxation of carriers that the clean core traps, in the dipole's cell, with a search for lower electronic states, in our DFT code (576 atoms): 76 s on one H100.", "r²SCAN relaxation of carriers that the clean core traps, in the dipole's cell, with a search for lower electronic states, in our DFT code (576 atoms): 81 s on one H200.", "dielectric-dependent r²SCAN hybrid single point of the defect in the dipole's cell, with a search for lower electronic states, in our DFT code (576 atoms): 253 s on one H100.", "dielectric-dependent r²SCAN hybrid single point of the host alone in the dipole's cell, with a search for lower electronic states, in our DFT code (576 atoms): 225 s on one H100.", "r²SCAN relaxation of the host alone in the perfect supercell, with a search for lower electronic states, in our DFT code (576 atoms): 61 s on one H100.", "r²SCAN relaxation of the defect in the perfect supercell, with a search for lower electronic states, in our DFT code, 4 runs (576 atoms): 65 to 92 s each on one H100.", "HSE06 single point of the defect in the perfect supercell, with a search for lower electronic states, in our DFT code (576 atoms): 183 s on one H100.", "HSE06 single point of the host alone in the perfect supercell, with a search for lower electronic states, in our DFT code (576 atoms): 135 s on one H200.", "dielectric-dependent r²SCAN hybrid single point of the defect in the perfect supercell, with a search for lower electronic states, in our DFT code (576 atoms): 255 s on one H100.", "dielectric-dependent r²SCAN hybrid single point of the host alone in the perfect supercell, with a search for lower electronic states, in our DFT code (576 atoms): 201 s on one H200."]}